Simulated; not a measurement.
{"formula": "Cu2RuO5", "space_group": "P4mm", "property": "infrared spectrum", "method": {"name": "r²SCAN+rVV10, from the harmonic vibrations at Γ and the Born charges, with those charges from Berry phases, and with the electronic permittivity in HSE06", "program": "dft", "known_error": "In our tests of r²SCAN on 200 measured infrared and Raman lines of 41 crystals, half of the frequencies were within 1.6% and nine in ten within 7%, soft ones worst, but no intensity was compared with a measurement; none of those tests was on a magnet."}, "notes": ["In our tests HSE06's electronic permittivity was 5% below the measured one in MnO, and 7 to 25% below PBEsol+U's in four oxides.", "Only a few kinds of bond are examined in naming a mode's motion, so it may also stretch others.", "The magnetic order has less symmetry than the atoms, and the modes are averaged over its domains, so any splitting that it causes is left out.", "The lines are at their harmonic, transverse frequencies. Stability away from Γ wasn't calculated. Intensities are areas, averaged over directions and for a mole of the formula as it's written. A relative one has the largest as 100, and is null where symmetry forbids the line. Brackets give the direction of the field that is absorbed. Only the main shares of the kinetic energy are given.", "The remaining notes are on the crystal's structure and ground state.", "r²SCAN binds monovalent Cu in oxides too weakly against divalent Cu and the metal, by about 0.1 eV for each Cu atom in our test against measurement. So it makes Cu₂O unstable against CuO and Cu, though the real one is stable.", "Without a U, the gap in r²SCAN+rVV10 of a compound with moments on an open d shell can be several times too narrow.", "r²SCAN+rVV10 can choose the wrong magnetic order, or give one to a crystal that really has none."], "caution": "Some of these results are doubtful; see the notes after them.", "structure": {"cell": {"a": 5.375, "c": 4.867}, "sites": [["Cu", "2c", 0.5, 0, 0], ["Ru", "1a", 0, 0, 0.1896], ["O", "1a", 0, 0, 0.5296], ["O", "4d", 0.2285, 0.2285, 0.0364]], "relaxed_in": "r²SCAN+rVV10", "starting_structure": "a calculated one from the Alexandria database"}, "values": {"infrared_active_lines": 10, "strongest_line_cm-1": 618, "its_intensity_km_per_mol": 2076, "total_intensity_km_per_mol": 3436, "highest_polar_longitudinal_frequency_cm-1": 1030, "lines": [{"frequency_cm-1": 112, "symmetry": "E (⊥ c)", "relative_intensity": 0, "raman_active": true, "kinetic_energy": "O 80%", "motion": "turns RuO₅ groups"}, {"frequency_cm-1": 148, "symmetry": "B1", "relative_intensity": null, "raman_active": true, "kinetic_energy": "Cu 100%"}, {"frequency_cm-1": 166, "symmetry": "A1 (∥ c)", "relative_intensity": 0, "raman_active": true, "kinetic_energy": "Cu 56%, Ru 33%"}, {"frequency_cm-1": 196, "symmetry": "B2", "relative_intensity": null, "raman_active": true, "kinetic_energy": "O 100%", "motion": "bends RuO₅ groups"}, {"frequency_cm-1": 243, "symmetry": "E (⊥ c)", "relative_intensity": 0, "raman_active": true, "kinetic_energy": "Cu 50%, O 39%"}, {"frequency_cm-1": 278, "symmetry": "E (⊥ c)", "relative_intensity": 0, "raman_active": true, "kinetic_energy": "O 70%, Cu 26%", "motion": "bends RuO₅ groups"}, {"frequency_cm-1": 345, "symmetry": "E (⊥ c)", "relative_intensity": 17, "raman_active": true, "kinetic_energy": "Cu 59%, Ru 21%, O 21%"}, {"frequency_cm-1": 355, "symmetry": "A1 (∥ c)", "relative_intensity": 2, "raman_active": true, "kinetic_energy": "O 82%, Ru 16%", "motion": "bends RuO₅ groups"}, {"frequency_cm-1": 442, "symmetry": "A2", "relative_intensity": null, "raman_active": false, "kinetic_energy": "O 100%", "motion": "turns RuO₅ groups"}, {"frequency_cm-1": 561, "symmetry": "B2", "relative_intensity": null, "raman_active": true, "kinetic_energy": "O 100%", "motion": "stretches Ru–O antisymmetrically"}, {"frequency_cm-1": 618, "symmetry": "E (⊥ c)", "relative_intensity": 100, "raman_active": true, "kinetic_energy": "O 83%", "motion": "bends RuO₅ groups"}, {"frequency_cm-1": 644, "symmetry": "B1", "relative_intensity": null, "raman_active": true, "kinetic_energy": "O 100%", "motion": "bends RuO₅ groups"}, {"frequency_cm-1": 666, "symmetry": "E (⊥ c)", "relative_intensity": 24, "raman_active": true, "kinetic_energy": "O 81%, Ru 18%", "motion": "stretches Ru–O antisymmetrically"}, {"frequency_cm-1": 707, "symmetry": "A1 (∥ c)", "relative_intensity": 3, "raman_active": true, "kinetic_energy": "O 95%", "motion": "stretches Ru–O"}, {"frequency_cm-1": 1003, "symmetry": "A1 (∥ c)", "relative_intensity": 18, "raman_active": true, "kinetic_energy": "O 86%", "motion": "stretches Ru–O antisymmetrically"}]}, "ground_state": {"method": "r²SCAN+rVV10", "program": "dft", "energy_above_hull_meV_per_atom": 179, "magnetic_order": "antiferromagnetic"}, "notes_on_the_results": {"notes": ["By symmetry, the optical modes are 2B1 + 2B2, seen in Raman spectra alone; 4A1 + 6E, seen in both Raman and infrared spectra; and A2, seen in neither.", "The Born charges, as means over directions and each element's atoms, are 2.02 for Cu, 3.01 for Ru and −1.41 for O. A line's dipole needn't follow from the mean Born charges, since their principal values run from 0.67 to 4.04 for Cu and from −2.18 to −0.05 for O.", "The stiffness against its softest strain is too small, or too uncertain, to tell whether the structure is mechanically stable.", "The remaining notes are on the crystal's structure and ground state.", "The crystal's relaxation began in space group Cm with 8 atoms in the primitive cell, and ended within 0.03 Å of the higher symmetry of space group P4mm."]}, "run_times": {"this_property": ["r²SCAN+rVV10 finite-difference Γ-point phonons with their ground state (8 atoms, 160 k-points, spin-polarised): 51 min on 16 vCPUs (AMD EPYC).", "r²SCAN+rVV10 single point with Berry-phase polarisation, 49 runs (8 atoms, 392 k-points, spin-polarised): 65 s to 1.9 min each on 16 vCPUs (AMD EPYC), summing to 73 min.", "HSE06 single point (8 atoms, 48 k-points, spin-polarised): 44 s on 16 vCPUs (AMD EPYC).", "HSE06 DFPT permittivity and Born charges with their ground state (8 atoms, 48 k-points, spin-polarised): 16 min on 16 vCPUs (AMD EPYC).", "Together these used 37 vCPU-hours."]}}